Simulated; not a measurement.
{"formula": "C17H10BrNO3", "space_group": "P-1", "property": "electric field gradients and quadrupole couplings", "method": {"name": "r²SCAN+rVV10", "program": "dft", "known_error": "In our tests on 74 crystals, 83 quadrupole couplings of various elements lay typically 10% from the measured ones, and within 25% four times in five, though small ones can be far off."}, "notes": ["The gradients are for atoms at rest. Vzz is the tensor's principal value of largest size. A coupling is the size of eQVzz/h, for the isotope's tabulated quadrupole moment Q (Stone, IAEA, INDC(NDS)-0833, 2021). A site's number counts its element's sites in the structure's order.", "Our tests had no ²H, and no ¹⁴N in a molecule. Where water or a CH₃, NH₃ or NH₄ group turns, a measured coupling is an average, and can be far smaller.", "The remaining notes are on the crystal's structure and ground state.", "In a crystal of molecules, the gap in r²SCAN+rVV10 was typically 35 to 45% narrower than by G₀W₀ in our tests."], "caution": "Some of these results are doubtful; see the notes after them.", "structure": {"cell": {"a": 7.357, "b": 7.705, "c": 11.877, "alpha": 97.73, "beta": 93.63, "gamma": 101.77}, "sites": [["C", "2i", -0.0015, 0.2679, 0.1046], ["C", "2i", 0.0154, 0.2515, 0.9883], ["C", "2i", 0.0957, 0.7901, 0.3581], ["C", "2i", 0.1255, 0.2457, 0.3063], ["C", "2i", 0.1258, 0.2176, 0.1794], ["C", "2i", 0.1613, 0.0963, 0.3665], ["C", "2i", 0.1662, 0.191, 0.945], ["C", "2i", 0.1813, 0.8007, 0.4661], ["C", "2i", 0.2529, 0.1259, 0.4786], ["C", "2i", 0.2649, 0.9689, 0.5288], ["C", "2i", 0.2743, 0.1539, 0.1333], ["C", "2i", 0.2973, 0.1443, 0.0179], ["C", "2i", 0.3343, 0.2992, 0.5396], ["C", "2i", 0.3582, 0.9833, 0.6392], ["C", "2i", 0.4221, 0.3059, 0.6449], ["C", "2i", 0.4039, 0.6091, 0.1877], ["C", "2i", 0.435, 0.1513, 0.6936], ["H", "2i", 0.0287, 0.6607, 0.3099], ["H", "2i", 0.0899, 0.7176, 0.069], ["H", "2i", 0.1748, 0.1758, 0.8536], ["H", "2i", 0.1818, 0.6795, 0.5028], ["H", "2i", 0.2535, 0.5796, 0.1943], ["H", "2i", 0.324, 0.4191, 0.5042], ["H", "2i", 0.3729, 0.1127, 0.1901], ["H", "2i", 0.3652, 0.864, 0.6766], ["H", "2i", 0.4152, 0.0981, 0.9841], ["H", "2i", 0.4402, 0.5474, 0.1064], ["O", "2i", 0.0979, 0.3851, 0.3571], ["O", "2i", 0.4713, 0.7994, 0.201], ["O", "2i", 0.4944, 0.546, 0.2796], ["N", "2i", 0.0892, 0.9347, 0.3078], ["Br", "2i", 0.2133, 0.6497, 0.8434]], "relaxed_in": "r²SCAN+rVV10", "starting_structure": "a measured one from the Crystallography Open Database"}, "values": {"sites": {"C1": {"Vzz_1e21_V_per_m2": -3.33, "asymmetry": 0.67}, "C2": {"Vzz_1e21_V_per_m2": 2.61, "asymmetry": 0.29}, "C3": {"Vzz_1e21_V_per_m2": 2.69, "asymmetry": 0.8}, "C4": {"Vzz_1e21_V_per_m2": 4.55, "asymmetry": 0.09}, "C5": {"Vzz_1e21_V_per_m2": 1.89, "asymmetry": 0.39}, "C6": {"Vzz_1e21_V_per_m2": 1.91, "asymmetry": 0.28}, "C7": {"Vzz_1e21_V_per_m2": 3.49, "asymmetry": 0.1}, "C8": {"Vzz_1e21_V_per_m2": 3.21, "asymmetry": 0.22}, "C9": {"Vzz_1e21_V_per_m2": 2.44, "asymmetry": 0.06}, "C10": {"Vzz_1e21_V_per_m2": 2.86, "asymmetry": 0.24}, "C11": {"Vzz_1e21_V_per_m2": 3.06, "asymmetry": 0.23}, "C12": {"Vzz_1e21_V_per_m2": 2.95, "asymmetry": 0.06}, "C13": {"Vzz_1e21_V_per_m2": 1.75, "asymmetry": 0.42}, "C14": {"Vzz_1e21_V_per_m2": 1.56, "asymmetry": 0.14}, "C15": {"Vzz_1e21_V_per_m2": -3.57, "asymmetry": 0.43}, "C16": {"Vzz_1e21_V_per_m2": -4.75, "asymmetry": 0.99}, "C17": {"Vzz_1e21_V_per_m2": -3.6, "asymmetry": 0.39}, "H1": {"Vzz_1e21_V_per_m2": 2.78, "asymmetry": 0.06, "isotope": "2H", "quadrupole_coupling_size_MHz": 0.192, "highest_NQR_line_MHz": 0.147}, "H2": {"Vzz_1e21_V_per_m2": 2.93, "asymmetry": 0.07, "isotope": "2H", "quadrupole_coupling_size_MHz": 0.203, "highest_NQR_line_MHz": 0.155}, "H3": {"Vzz_1e21_V_per_m2": 2.84, "asymmetry": 0.05, "isotope": "2H", "quadrupole_coupling_size_MHz": 0.196, "highest_NQR_line_MHz": 0.15}, "H4": {"Vzz_1e21_V_per_m2": 2.87, "asymmetry": 0.06, "isotope": "2H", "quadrupole_coupling_size_MHz": 0.198, "highest_NQR_line_MHz": 0.151}, "H5": {"Vzz_1e21_V_per_m2": 2.58, "asymmetry": 0.06, "isotope": "2H", "quadrupole_coupling_size_MHz": 0.179, "highest_NQR_line_MHz": 0.136}, "H6": {"Vzz_1e21_V_per_m2": 2.92, "asymmetry": 0.07, "isotope": "2H", "quadrupole_coupling_size_MHz": 0.202, "highest_NQR_line_MHz": 0.155}, "H7": {"Vzz_1e21_V_per_m2": 2.89, "asymmetry": 0.07, "isotope": "2H", "quadrupole_coupling_size_MHz": 0.2, "highest_NQR_line_MHz": 0.154}, "H8": {"Vzz_1e21_V_per_m2": 2.89, "asymmetry": 0.09, "isotope": "2H", "quadrupole_coupling_size_MHz": 0.2, "highest_NQR_line_MHz": 0.154}, "H9": {"Vzz_1e21_V_per_m2": 2.91, "asymmetry": 0.06, "isotope": "2H", "quadrupole_coupling_size_MHz": 0.201, "highest_NQR_line_MHz": 0.153}, "H10": {"Vzz_1e21_V_per_m2": 2.64, "asymmetry": 0.06, "isotope": "2H", "quadrupole_coupling_size_MHz": 0.182, "highest_NQR_line_MHz": 0.139}, "O1": {"Vzz_1e21_V_per_m2": -18.0, "asymmetry": 0.29, "isotope": "17O", "quadrupole_coupling_size_MHz": 11.2, "highest_NQR_line_MHz": 3.29}, "O2": {"Vzz_1e21_V_per_m2": 16.8, "asymmetry": 0.89, "isotope": "17O", "quadrupole_coupling_size_MHz": 10.4, "highest_NQR_line_MHz": 2.8}, "O3": {"Vzz_1e21_V_per_m2": 16.8, "asymmetry": 0.9, "isotope": "17O", "quadrupole_coupling_size_MHz": 10.4, "highest_NQR_line_MHz": 2.8}, "N": {"Vzz_1e21_V_per_m2": -10.0, "asymmetry": 0.34, "isotope": "14N", "quadrupole_coupling_size_MHz": 4.95, "highest_NQR_line_MHz": 4.13}, "Br": {"Vzz_1e21_V_per_m2": 74.5, "asymmetry": 0.13, "Vzz_axis": "towards a neighbouring C", "isotope": "79Br", "quadrupole_coupling_size_MHz": 556, "highest_NQR_line_MHz": 279}}}, "ground_state": {"method": "r²SCAN+rVV10", "program": "dft", "energy_above_hull_meV_per_atom": 320, "magnetic_order": "none"}, "notes_on_the_results": {"notes": ["By Löwdin's projections, Br's p orbital along the axis of Vzz holds 1.20 electrons, and the two across it 1.94 each on average. These counts move charge from anions to cations, so they compare only between sites with like neighbours, and to about 0.03 electron. In our tests such counts followed large changes of a gradient, but not always those of about 10%.", "Where the asymmetry is near 1, Vzz's sign and axis say little.", "The remaining notes are on the crystal's structure and ground state.", "Its volume ends 6% smaller than in the measured structure from which it began. The calculation leaves out thermal and zero-point expansion."]}, "run_times": {"this_property": ["r²SCAN+rVV10 single point with electric field gradients (64 atoms, 64 k-points): 23 s on 16 vCPUs (AMD EPYC).", "r²SCAN+rVV10 single point (64 atoms, 64 k-points): 2.0 min on 16 vCPUs (AMD EPYC).", "Together these used 39 vCPU-minutes."]}}